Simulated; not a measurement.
{"formula": "Mg4MnTe5", "space_group": "I-4", "property": "lattice thermal conductivity", "of": {"temperature_K": 600}, "method": {"name": "the phonons' Boltzmann equation with three-phonon, four-phonon and isotope scattering but none by spins, and wave-like tunnelling between branches, on forces from r²SCAN+rVV10", "program": "The DFT code, phono3py 4.13 and FourPhonon 1.3, with our own scripts for the force constants", "known_error": "In our tests near 300 K, some in PBEsol, crystals that were too anharmonic for this method or had imaginary modes came out at 0.3 to 4 times the measured value."}, "notes": ["The crystal is taken as perfectly ordered, and any mixing of its elements on one kind of site, as in a solid solution, would usually lower the conductivity, and greatly if their masses differ widely.", "The forces are those of the antiferromagnetic state that was calculated, at 0 K. Heat that the spins carry is left out, and so is their scattering of phonons. That scattering would lower the lattice's part, above all where the spins are disordered. In our test at 300 K, MnF₂, MnO and MnTe, and NiO and Fe₂O₃ with a U, came out at 0.7 to 1.4 times their measured conductivities, but Cr₂O₃ at 3.4 times.", "An element's sites are numbered in the order in which the structure lists them.", "Wavevectors q are in the reciprocal axes of the conventional cell.", "The values leave out spin–orbit coupling.", "The remaining notes are on the crystal's structure and ground state.", "Without a U, the gap in r²SCAN+rVV10 of a compound with moments on an open d shell can be several times too narrow.", "With spin–orbit coupling a gap in r²SCAN+rVV10 is usually too narrow, so it needn't be nearer the real one than the gap without.", "r²SCAN+rVV10 can choose the wrong magnetic order, or give one to a crystal that really has none."], "caution": "Some of these results are doubtful; see the notes after them.", "structure": {"cell": {"a": 10.139, "c": 6.414}, "sites": [["Mg", "8g", 0.1003, 0.299, 0.4995], ["Mn", "2a", 0, 0, 0], ["Te", "2c", 0, 0.5, 0.25], ["Te", "8g", 0.0981, 0.8026, 0.7545]], "relaxed_in": "r²SCAN+rVV10", "starting_structure": "a calculated one, made by putting other elements into a structure from the Materials Project or the Crystallography Open Database and relaxing it with the learned potential PET-OMat"}, "values": {"conductivity_W_per_m_K": null}, "ground_state": {"method": "r²SCAN+rVV10", "program": "dft", "energy_above_hull_meV_per_atom": 11, "magnetic_order": "antiferromagnetic"}, "notes_on_the_results": {"notes": ["The conductivity isn't settled, since in displacements as large as thermal motion's at 600 K the cubic forces are 32.5% of the harmonic ones, and we trust force constants of the lattice at rest only up to 30%. Its phonons' widths are on average 3.3% of their frequencies. The fitted force constants give no imaginary phonon.", "The solution itself came to 4.66 W/(m K), as a mean over directions. That and the figures below may be far off, and count as no values. In our tests, crystals that were too anharmonic mostly came out at 0.4 to 0.9 times their measured conductivities, but CuI at 4 times. The force constants were fitted to the forces in 70 randomly displaced supercells, with Born charges found by perturbation theory with PBEsol+U, on the crystal as relaxed in that, with a U of 3.9 eV on Mn.", "By direction, the solution came to 4.72 W/(m K) in the plane of a and b, and 4.52 along c.", "The heat capacity is 1.24 MJ/(m³ K). In displacements as large as classical thermal motion's, the cubic forces are 32% of the harmonic ones. The strongest bonds set that figure, which says little of a loosely held atom. Over all the modes, most of which carry little heat, the phonons' widths are on average 3.3% of their frequencies, and would be 0.9% without four-phonon scattering. Four-phonon collisions make 33% of the scattering of those that carry the heat.", "Half of the heat is carried by phonons below 29 cm⁻¹, and nine tenths below 66, in a spectrum that reaches 283 and whose widest gap runs from 123 to 185. Half is carried by free paths of over 91 nm, in modes that hold 0.73% of the heat capacity. Half is carried by phonons that are faster than 2.0 km/s, and half by those that live longer than 48 ps. These medians follow whichever modes still carry the heat, so more scattering can raise them.", "By frequency, in steps of 10 cm⁻¹ from zero, the shares of the heat are 7, 22, 25, 18, 9, 6, 5, 2 and 2%, with 4% above 90. By branch, counted from the lowest at each wavevector, the first 6 carry 22, 29, 25, 3, 2 and 2%, and the other 24 together 17%.", "These are the 8 modes with the largest shares of the heat on this mesh of 882 wavevectors, each with its number of equivalent wavevectors, its frequency, speed and lifetime, and their joint share: branch 3 at q = (1/7, 0, 1/9), ×8, 29 cm⁻¹, 3.8 km/s, 100 ps, 6.3%; branch 3 at q = (1/7, 0, 0), ×4, 17 cm⁻¹, 3.7 km/s, 160 ps, 4.6%; branch 2 at q = (1/7, 0, 0), ×4, 9 cm⁻¹, 2.1 km/s, 400 ps, 3.8%; branch 3 at q = (1/7, 1/7, 0), ×4, 25 cm⁻¹, 3.7 km/s, 130 ps, 3.2%; branch 2 at q = (1/7, 0, 1/9), ×8, 16 cm⁻¹, 2.4 km/s, 120 ps, 3.1%; branch 3 at q = (1/7, 1/7, 1/9), ×8, 35 cm⁻¹, 3.8 km/s, 57 ps, 3.1%; branch 1 at q = (1/7, 0, 0), ×4, 8 cm⁻¹, 2.1 km/s, 290 ps, 2.7%; branch 2 at q = (1/7, 1/7, 1/9), ×8, 17 cm⁻¹, 2.4 km/s, 93 ps, 1.9%. The modes nearest Γ also stand for the longer waves that the mesh misses, so their shares, and those of the lowest frequencies, depend on the mesh. The four-phonon rates are sampled at random, so the lifetime and share of a mode that is scattered mostly that way can be far off.", "It would be 55% higher without four-phonon scattering, 1% higher with one isotope of each element, and the same by relaxation times. Tunnelling between modes gives 4% of it, or 0.19 W/(m K), which is left out of the shares of the heat above. Our own correction for the longest sound waves, which phono3py's mesh samples poorly, gives 13% of the conductivity. In grains of 100 nm, whose walls scatter every phonon, it is 2.46 W/(m K), or 53% as much. That includes 0.20 W/(m K) of tunnelling, which was calculated again with the walls' scattering added to the modes' widths. Of the heat in those grains, tunnelling aside, half is carried below 40 cm⁻¹ and nine tenths below 82, and the lowest three branches carry 58%. With tunnelling, the conductivity within such a grain is 2.48 W/(m K) along a, 2.48 along b and 2.42 along c. Tunnelling isn't calculated again for the mean values without four-phonon scattering and with one isotope of each element, but is held at 0.19 W/(m K).", "By the fitted force constants, the lowest optical mode at Γ is 59 cm⁻¹, moving the atoms mostly perpendicular to c, with 76% of its kinetic energy on Te (55% on Te2 and 20% on Te1) and 15% on Mn; and the lowest mode of the waves that double the cell, at q = (1/2, 1/2, 0), is 35 cm⁻¹, moving the atoms mostly perpendicular to c, with 78% of its kinetic energy on Te (77% on Te2) and 14% on Mn. Under 40 cm⁻¹ the fit can be off by tens of cm⁻¹, and can hide a weak instability. A mode can be low because its atoms are heavy, so these shares needn't show which atom is held most loosely.", "A separate calculation of its harmonic spectrum, by frozen waves, found no imaginary mode at its own wavevectors.", "The remaining notes are on the crystal's structure and ground state.", "The ground state's band edges weren't searched for again with spin–orbit coupling, so its gap with that may be too wide."]}, "run_times": {"this_property": ["Drawing of randomly displaced supercells: 1 s on 4 vCPUs (AMD EPYC).", "r²SCAN+rVV10 single point, 74 runs (spin-polarised): from 26 s (60 atoms, 4 k-points) to 2.7 min (100 atoms, 9 k-points) on 16 vCPUs (AMD EPYC), summing to 71 min.", "PBEsol+U single point, 2 runs (20 atoms, spin-polarised): 18 s (16 k-points) and 38 s (54 k-points) on 4 vCPUs (AMD EPYC).", "PBEsol+U relaxation (20 atoms, 16 k-points, spin-polarised, 4 steps): 13 s on 16 vCPUs (AMD EPYC).", "PBEsol+U single point with band energies, 2 runs (20 atoms, 54 k-points, spin-polarised): 14 s (bands at 3 k-points) and 33 s (bands at 27 k-points) on 16 vCPUs (AMD EPYC).", "PBEsol+U DFPT permittivity and Born charges with their ground state (20 atoms, 24 k-points, further k-points of its own for the field's response, spin-polarised): 62 s on 16 vCPUs (AMD EPYC).", "phono3py and FourPhonon, phonon Boltzmann transport with three-phonon scattering and randomly sampled four-phonon processes, after a fit of force constants to given forces (10 atoms, 882 three-phonon q-points): 2.5 min on 16 vCPUs (AMD EPYC).", "Together these used 20 vCPU-hours."]}}